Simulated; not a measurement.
{"formula": "Ca5PdAu4", "space_group": "P4/mmm", "property": "electric field gradients and quadrupole couplings", "method": {"name": "r²SCAN", "program": "dft", "known_error": "In our tests on 74 crystals, 83 quadrupole couplings of various elements lay typically 10% from the measured ones, and within 25% four times in five, though small ones can be far off."}, "notes": ["Spin–orbit coupling is left out, which can move the gradients at and beside Au. In our tests it moved some heavy elements' by next to nothing, and Bi's in Bi₂Se₃ by over half."], "caution": "Some of these results are doubtful; see the notes after them.", "structure": {"cell": {"a": 3.601, "c": 17.795}, "sites": [["Ca", "1a", 0, 0, 0], ["Ca", "2g", 0, 0, 0.2025], ["Ca", "2g", 0, 0, 0.4044], ["Pd", "1d", 0.5, 0.5, 0.5], ["Au", "2h", 0.5, 0.5, 0.1008], ["Au", "2h", 0.5, 0.5, 0.3047]], "relaxed_in": "r²SCAN", "starting_structure": "a calculated one from the Alexandria database"}, "values": {"sites": null}, "ground_state": {"method": "r²SCAN", "program": "dft", "energy_above_hull_meV_per_atom": 38, "magnetic_order": "none"}, "notes_on_the_results": {"notes": ["The gradients are for atoms at rest. Vzz is the tensor's principal value of largest size, in 10²¹ V/m², and η its asymmetry. C_Q is the size of eQVzz/h, for ¹⁹⁷Au, which has spin 3/2 and Q = +547 mb (Stone, IAEA, INDC(NDS)-0833, 2021). A site's number counts its element's sites in the structure's order. None is given as a value, since a gradient at Au didn't settle.", "The gradient at Au1 didn't settle, since its Vzz of about +3.00 changes by 1.41 on a coarser mesh of k-points.", "The gradient at Au2 didn't settle, since its Vzz of about −0.83 changes by 0.87 on a coarser mesh of k-points.", "Vzz at other sites: Ca1 −0.27, Ca2 −0.28, Ca3 +0.64, Pd −1.18.", "At another element's site that isn't called unsure, a coarser mesh of k-points may change the gradient by up to a quarter, or by 0.04 × 10²¹ V/m² where it is small."]}, "run_times": {"this_property": ["r²SCAN single point with electric field gradients (10 atoms, 1,734 k-points, 800 eV cutoff): 40 s on 16 vCPUs (AMD EPYC).", "r²SCAN single point with electric field gradients (10 atoms, 800 k-points, 800 eV cutoff): 1.8 min on 4 vCPUs (AMD EPYC).", "Together these used 18 vCPU-minutes."]}}